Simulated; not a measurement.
{"material": "amorphous SiO₂/largely crystalline HfO₂ with an oxide layer of 75% Sn and 25% La", "family": "dipole layers between amorphous silica and largely crystalline hafnia", "design": {"dopant": "Sn", "codopant": "La", "share": 25}, "added_cations_1e14_per_cm2": {"La": 1.81, "Sn": 5.44}, "method": "Learned potentials made this structure. NEP89 quenched the two films, and PET-MAD relaxed them, and then, with every mass set to 25 u, melted the middle of the stack at 5000 K, held it at 3200 K for 4.5 ps, cooled it to 1400 K in 9 ps and then to 100 K, and relaxed it. r²SCAN at 500 eV (PAW, Γ point, dipole correction) then relaxed it for up to 12 steps, towards 0.12 eV/Å. Atoms tagged 0 stayed where the potentials put them, and those tagged 2 moved as one body. The undoped stacks' and crystalline oxides' values were calculated beforehand in the DFT code, with the same PAW files. A threshold shift is the vacuum step of a blank, which is the same stack with a layer of HfO₂, less this stack's.", "check_against_measurements": "This method missed its check: for six elements, differences between mean shifts were 0.32 V off, where 0.25 was allowed and predicting no change gives 0.44. That supports a large change's direction, and not its size. The other quantities are unchecked. No measured shift was compared for Sn.", "limits": "There is no silicon channel, gate metal or fixed charge, and the layer was put at the interface by hand. The potentials have no explicit long-range electrostatics. PET-MAD's energies favour large dipoles more than r²SCAN's do, so it probably exaggerates differences between layers. The slab's free faces can set its gap. The melt's height is fixed by an assumed volume for each oxide, which the added thickness mostly repeats.", "note": "This is one small glass. Its step scatters from glass to glass by 0.6 to 1.2 V, depending on the layer, so only the mean of many is a prediction. A state's shares are as the DFT code divides it among the atoms, and another division would give other shares.", "zero_of_the_shifts": "The blank only adds HfO₂ to HfO₂, which should shift nothing, yet its vacuum step lies 0.26 ± 0.05 V from that of the stack with no layer, for an unknown cause. So the zero of these shifts is unsure by about that much, and those from the blank were mostly more negative than the measured ones. This layer's mean shift is negative from the blank and positive from the stack with no layer, so the calculation doesn't show which way it moves a threshold.", "threshold_shift_of_all_cells_V": {"mean": -0.218, "standard_error": 0.074, "cells": 124, "mean_from_the_stack_with_no_layer": 0.048}, "r2SCAN": {"vacuum_step_hafnia_less_silica_eV": -0.629, "slab_gap_eV": 2.657, "highest_filled_state_shares": {"Si": 0.03, "O": 0.55, "Hf": 0.0, "Sn": 0.42, "La": 0.0}, "lowest_empty_state_shares": {"Si": 0.02, "O": 0.55, "Hf": 0.12, "Sn": 0.29, "La": 0.01}, "threshold_shift_V": 0.233, "largest_force_left_eV_per_angstrom": 0.51, "dopants": {"La": {"effective_coordination_number": 5.38, "oxygen_bond_angstrom": 2.447, "share_of_its_oxygens_on_Si": 0.58, "share_of_its_oxygens_on_Hf": 0.42}, "Sn": {"effective_coordination_number": 4.79, "oxygen_bond_angstrom": 2.04, "share_of_its_oxygens_on_Si": 0.39, "share_of_its_oxygens_on_Hf": 0.71}}, "Si_O_Si_bridges": 39, "oxygens_on_one_Si": 18, "O_O_bonds": 1}, "structure_from_the_learned_potentials": {"cell_angstrom": [10.5, 10.5, 30.0], "elements": "Si O O Si Si Si Si O O Si Si O Si O O O O O O Si O O Si O O O O Si O Si O Si O O O O O O Si O O O Si O Si O Si Si O Si O Si Si O O Si O O O O O O O Si O Si O O O O O O O O O O Hf O O O O O O Hf Hf O Hf Hf Hf Hf O Hf O O Hf Hf Hf O O O O O O Hf Hf O O O O O O O Hf O O Hf O O O O O Hf O Hf O O O O O O O Hf O Hf O Hf Hf O O O Hf O Hf Hf O O O Sn Sn Sn Sn O O Sn O La O O O La O O O O O Sn O", "tags": "11100111110010101000110110011010100010101011100001110010100110110111010111121121121111111211121121112122112111212211122121112212122112112111221111111111111111111111111", "positions_angstrom": [[6.939, 8.883, 12.348], [3.453, 4.971, 10.245], [3.541, 7.559, 10.296], [3.596, 3.694, 6.463], [5.059, 10.08, 8.283], [8.672, 4.718, 14.7], [3.728, 2.133, 16.19], [7.157, 5.35, 14.89], [8.343, 9.329, 11.597], [1.89, 10.053, 12.765], [6.963, 6.134, 8.05], [6.933, 4.547, 8.341], [9.804, 9.472, 10.829], [4.485, 0.013, 5.072], [4.076, 6.322, 12.504], [4.47, 0.942, 7.587], [1.082, 3.626, 13.344], [0.477, 1.61, 7.73], [4.698, 9.013, 7.135], [1.615, 8.083, 6.922], [2.139, 9.397, 14.202], [9.907, 5.769, 9.217], [4.222, 6.594, 6.416], [8.054, 3.445, 10.717], [5.812, 2.551, 9.824], [10.227, 4.294, 7.072], [6.672, 10.283, 8.449], [4.176, 8.907, 10.868], [6.563, 10.176, 13.246], [5.058, 1.201, 6.069], [5.903, 5.276, 17.857], [3.952, 9.093, 5.671], [10.004, 0.071, 9.611], [4.401, 7.62, 5.135], [2.312, 8.982, 5.712], [0.42, 6.954, 6.849], [8.995, 3.478, 15.671], [8.428, 6.353, 7.348], [3.064, 3.703, 9.345], [5.656, 6.439, 7.158], [9.786, 8.121, 9.942], [4.059, 3.789, 8.01], [1.63, 2.348, 14.078], [1.594, 6.264, 11.583], [7.16, 3.213, 9.304], [4.502, 2.638, 5.619], [7.608, 0.792, 7.55], [0.862, 3.185, 7.547], [8.03, 2.126, 8.422], [8.873, 6.792, 10.092], [0.682, 8.576, 19.999], [7.463, 3.524, 12.266], [9.959, 5.845, 7.588], [2.048, 3.235, 6.447], [8.691, 4.107, 13.146], [10.395, 0.1, 7.984], [7.329, 6.919, 9.451], [1.39, 3.783, 8.974], [3.802, 5.15, 5.814], [4.255, 9.97, 9.64], [1.97, 1.176, 12.995], [8.996, 0.065, 7.121], [7.082, 2.13, 13.018], [3.134, 6.252, 11.207], [0.916, 9.347, 7.723], [7.536, 0.811, 13.846], [3.088, 2.356, 10.189], [3.212, 9.667, 11.896], [6.688, 1.162, 6.234], [6.109, 4.386, 12.279], [2.917, 7.122, 7.33], [4.58, 6.033, 15.169], [3.848, 0.07, 20.865], [2.112, 6.002, 19.792], [4.311, 5.11, 20.007], [6.712, 0.306, 24.928], [2.706, 9.19, 16.115], [9.135, 2.52, 20.31], [8.642, 6.083, 23.287], [1.518, 4.413, 16.924], [8.968, 8.605, 15.152], [9.906, 4.042, 22.546], [5.286, 1.94, 15.85], [0.333, 10.219, 18.552], [10.108, 7.289, 16.08], [7.434, 6.87, 19.207], [9.526, 10.414, 15.597], [5.723, 6.588, 20.179], [0.196, 2.418, 21.53], [5.239, 5.883, 23.797], [9.117, 7.694, 21.205], [5.567, 2.344, 21.992], [0.737, 9.595, 16.473], [3.552, 9.474, 23.755], [5.659, 10.027, 20.069], [10.282, 5.969, 22.01], [7.578, 7.661, 22.581], [6.749, 4.46, 20.175], [4.644, 0.507, 18.449], [9.772, 3.845, 18.187], [6.624, 4.884, 24.771], [4.925, 9.102, 16.124], [0.344, 7.584, 23.051], [5.472, 9.925, 23.737], [2.932, 1.24, 19.191], [6.451, 8.453, 21.073], [7.386, 2.749, 22.838], [6.193, 6.159, 22.079], [1.225, 1.617, 18.105], [7.138, 2.94, 18.056], [1.964, 2.546, 22.672], [9.397, 1.068, 17.394], [2.716, 0.618, 22.5], [6.037, 7.953, 23.907], [4.043, 2.655, 20.438], [9.371, 7.568, 19.143], [1.412, 3.568, 20.216], [6.357, 0.338, 22.12], [4.598, 4.17, 22.774], [3.202, 7.246, 17.348], [3.485, 6.614, 24.299], [2.956, 4.376, 21.366], [9.298, 10.322, 20.015], [8.115, 1.404, 19.115], [8.52, 9.34, 23.199], [9.864, 0.874, 22.642], [9.358, 8.918, 17.733], [8.876, 2.47, 24.877], [2.374, 9.711, 18.434], [1.812, 5.709, 22.265], [4.432, 1.36, 23.324], [7.982, 4.801, 18.602], [0.476, 6.841, 17.963], [8.154, 0.999, 23.758], [3.376, 7.732, 21.33], [10.167, 9.447, 21.868], [8.278, 4.126, 23.972], [8.604, 6.296, 17.2], [1.395, 0.823, 20.632], [6.338, 1.631, 20.148], [2.435, 7.742, 23.055], [1.43, 9.673, 22.803], [2.78, 5.852, 16.054], [2.712, 7.866, 19.409], [3.725, 2.876, 17.718], [7.44, 0.548, 15.501], [9.704, 5.586, 19.979], [5.824, 0.252, 16.77], [5.315, 3.578, 18.926], [0.818, 4.963, 18.798], [4.638, 1.791, 11.332], [6.975, 10.207, 18.363], [9.816, 5.836, 14.755], [5.735, 5.92, 13.479], [4.803, 8.18, 19.179], [0.123, 4.635, 11.539], [2.922, 2.93, 15.01], [1.591, 7.177, 15.372], [0.627, 1.648, 15.203], [6.311, 7.107, 16.64], [6.841, 7.569, 13.281], [3.097, 0.657, 16.262], [8.882, 6.171, 11.532], [9.127, 0.608, 13.749], [0.533, 9.66, 11.905], [0.055, 2.759, 16.756], [5.716, 8.755, 11.288]]}, "structure_after_r2SCAN": {"cell_angstrom": [10.5, 10.5, 30.0], "elements": "Si O O Si Si Si Si O O Si Si O Si O O O O O O Si O O Si O O O O Si O Si O Si O O O O O O Si O O O Si O Si O Si Si O Si O Si Si O O Si O O O O O O O Si O Si O O O O O O O O O O Hf O O O O O O Hf Hf O Hf Hf Hf Hf O Hf O O Hf Hf Hf O O O O O O Hf Hf O O O O O O O Hf O O Hf O O O O O Hf O Hf O O O O O O O Hf O Hf O Hf Hf O O O Hf O Hf Hf O O O Sn Sn Sn Sn O O Sn O La O O O La O O O O O Sn O", "tags": "11100111110010101000110110011010100010101011100001110010100110110111010111121121121111111211121121112122112111212211122121112212122112112111221111111111111111111111111", "positions_angstrom": [[6.997, 8.878, 12.41], [3.448, 4.874, 10.31], [3.716, 7.469, 10.288], [3.596, 3.694, 6.463], [5.059, 10.08, 8.283], [8.699, 4.716, 14.613], [3.93, 2.453, 15.956], [7.197, 5.339, 14.868], [8.377, 9.317, 11.63], [1.912, 10.094, 12.663], [6.963, 6.134, 8.05], [6.933, 4.547, 8.341], [9.809, 9.484, 10.799], [4.485, 0.013, 5.072], [4.064, 6.24, 12.548], [4.47, 0.942, 7.587], [1.083, 3.661, 13.206], [0.477, 1.61, 7.73], [4.698, 9.013, 7.135], [1.615, 8.083, 6.922], [2.116, 9.537, 14.16], [9.888, 5.788, 9.219], [4.222, 6.594, 6.416], [8.095, 3.505, 10.651], [5.83, 2.573, 9.836], [10.227, 4.294, 7.072], [6.672, 10.283, 8.449], [4.243, 8.856, 10.873], [6.692, 10.161, 13.348], [5.058, 1.201, 6.069], [6.016, 5.799, 18.002], [3.952, 9.093, 5.671], [9.994, 0.105, 9.612], [4.401, 7.62, 5.135], [2.312, 8.982, 5.712], [0.42, 6.954, 6.849], [9.086, 3.47, 15.537], [8.428, 6.353, 7.348], [3.068, 3.653, 9.336], [5.656, 6.439, 7.158], [9.757, 8.156, 9.888], [4.059, 3.789, 8.01], [1.738, 2.428, 13.907], [1.627, 6.348, 11.504], [7.164, 3.22, 9.275], [4.502, 2.638, 5.619], [7.608, 0.792, 7.55], [0.862, 3.185, 7.547], [8.03, 2.126, 8.422], [8.85, 6.828, 10.067], [0.85, 8.909, 19.856], [7.524, 3.534, 12.186], [9.959, 5.845, 7.588], [2.048, 3.235, 6.447], [8.729, 4.163, 13.066], [10.395, 0.1, 7.984], [7.306, 6.93, 9.446], [1.39, 3.783, 8.974], [3.802, 5.15, 5.814], [4.313, 9.934, 9.668], [2.045, 1.223, 12.85], [8.996, 0.065, 7.121], [7.268, 2.086, 12.875], [3.175, 6.213, 11.195], [0.916, 9.347, 7.723], [7.716, 0.83, 13.775], [3.104, 2.281, 10.134], [3.224, 9.568, 11.884], [6.688, 1.162, 6.234], [6.14, 4.346, 12.291], [2.917, 7.122, 7.33], [4.74, 6.208, 15.202], [4.019, 0.421, 20.718], [2.938, 6.111, 19.006], [3.982, 5.538, 19.814], [6.871, 0.636, 24.778], [2.904, 9.558, 15.975], [9.13, 3.181, 20.055], [8.801, 6.413, 23.137], [1.66, 4.623, 16.742], [9.094, 8.67, 15.272], [10.065, 4.372, 22.396], [5.495, 2.24, 15.68], [0.51, 10.563, 18.48], [10.314, 7.296, 15.97], [7.74, 6.929, 19.479], [9.715, 10.535, 15.564], [5.848, 6.929, 20.003], [0.17, 2.713, 21.258], [5.399, 6.213, 23.647], [9.314, 8.057, 21.068], [5.784, 2.697, 21.763], [0.935, 9.8, 16.488], [3.712, 9.804, 23.605], [5.832, 10.38, 19.964], [10.442, 6.297, 21.914], [7.738, 7.991, 22.431], [6.494, 4.624, 20.198], [4.87, 0.986, 18.326], [9.935, 4.199, 17.957], [6.783, 5.214, 24.621], [5.14, 9.399, 16.007], [0.503, 7.914, 22.901], [5.631, 10.255, 23.587], [3.101, 1.622, 19.047], [6.614, 8.767, 20.887], [7.545, 3.079, 22.688], [6.286, 6.515, 21.914], [1.371, 1.986, 18.005], [7.268, 3.344, 17.93], [2.123, 2.876, 22.522], [9.582, 1.326, 17.288], [2.875, 0.948, 22.35], [6.197, 8.284, 23.757], [4.164, 3.039, 20.278], [9.59, 7.775, 19.032], [1.568, 3.933, 20.128], [6.516, 0.668, 21.97], [4.757, 4.5, 22.624], [3.269, 7.839, 17.125], [3.645, 6.944, 24.149], [2.999, 4.406, 21.624], [9.574, 10.984, 19.988], [8.268, 1.726, 18.929], [8.68, 9.67, 23.049], [10.024, 1.204, 22.492], [9.503, 9.263, 17.821], [9.036, 2.8, 24.727], [2.588, 10.149, 18.397], [1.972, 6.039, 22.115], [4.592, 1.69, 23.174], [8.202, 4.99, 18.771], [0.821, 7.046, 17.923], [8.313, 1.329, 23.608], [3.427, 8.019, 21.105], [10.342, 9.771, 21.765], [8.437, 4.456, 23.822], [8.81, 6.569, 17.332], [1.588, 1.239, 20.529], [6.572, 1.913, 20.014], [2.595, 8.072, 22.905], [1.59, 10.003, 22.653], [2.975, 6.148, 16.126], [2.889, 8.318, 19.188], [3.875, 3.31, 17.438], [7.646, 0.721, 15.452], [10.086, 5.863, 19.911], [5.991, 0.554, 16.651], [5.413, 3.905, 18.676], [1.061, 5.14, 18.641], [4.662, 1.773, 11.289], [7.155, 10.548, 18.269], [9.791, 5.881, 14.758], [5.759, 5.895, 13.436], [4.939, 8.536, 19.043], [0.152, 4.711, 11.427], [3.083, 3.075, 14.721], [1.681, 7.11, 15.16], [0.807, 1.763, 15.116], [6.639, 7.384, 16.249], [6.854, 7.587, 13.416], [3.304, 0.991, 16.195], [8.865, 6.249, 11.525], [9.302, 0.569, 13.683], [0.557, 9.666, 11.854], [0.214, 3.005, 16.57], [5.758, 8.729, 11.391]]}, "run_times": ["melt and quench of 2 cells with the learned potential PET-MAD, 64 runs (167 atoms): 2,199 to 6,487 s each on 4 vCPUs (AMD EPYC, Intel Xeon).", "r²SCAN relaxation, 127 runs (167 atoms): 126 to 1,233 s each on 16 vCPUs (AMD EPYC, Intel Xeon).", "HSE06 single point, 4 runs (167 atoms): 661 to 1,401 s each on 16 vCPUs (AMD EPYC, Intel Xeon)."]}